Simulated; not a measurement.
{"formula": "DySb", "space_group": "Fm-3m", "property": "surface energy and work function", "of": {"face": "(1 0 0)", "termination": "DySb, with DySb at 3.08 Å beneath it as cut"}, "method": {"name": "r²SCAN+rVV10 on a slab", "program": "our DFT code", "known_error": "In our r²SCAN tests, work functions were 0.2 eV too low on average and up to 0.7 (37 faces of 16 crystals), and five elements' mean surface energies within 21% of measurement; compounds' are untested."}, "notes": ["The surface stress is rough: in our test on one face of a metal, it went from 0.8 to 1.9 N/m with the mesh and the thickness.", "The cut breaks 10.6 Dy–Sb (3.08 Å) bonds per nm², for the two new faces together.", "The slab is bare and stoichiometric. A learned potential (PET-OMat) chose its cut and starting positions, from which r²SCAN+rVV10 relaxed it. A reconstruction may have been missed, and no other thickness was tried.", "The values leave out spin–orbit coupling.", "The remaining notes are on the crystal's structure and ground state.", "Dy is calculated as trivalent, with its 4f electrons held in the core, so their moment and levels are left out. Its PAW file is pslibrary's, regenerated with an added f projector that was set by agreement with VASP.", "The ground state's values with spin–orbit coupling are our DFT code's without it, plus the changes that VASP finds in r²SCAN, since our DFT code can't add it with our PAW files that hold 4f electrons in the core."], "values": {"surface_energy_J_per_m2": 0.78, "work_function_eV": 4.17, "tensile_surface_stress_averaged_over_directions_N_per_m": 1.1, "outer_atoms_move_out_from_slab_middle_A": {"Dy": -0.11, "Sb": 0.11}}, "structure": {"cell": {"a": 6.157}, "sites": [["Dy", "4a", 0, 0, 0], ["Sb", "4b", 0.5, 0.5, 0.5]], "relaxed_in": "r²SCAN+rVV10", "starting_structure": "a measured one from the Crystallography Open Database", "slab": {"atoms": 10, "thickness_A": 15.4, "surface_cell": {"a": 4.35, "b": 4.35, "gamma": 90.0}}}, "ground_state": {"method": "r²SCAN+rVV10", "program": "our DFT code", "energy_above_hull_meV_per_atom": 0, "magnetic_order_without_4f_moments": "none"}, "run_times": {"this_property": ["The learned potential PET-OMat, first guess at the structure, which DFT may not use (2 atoms): 9 s on 4 vCPUs (Intel Xeon).", "The learned potential PET-OMat, screening and relaxations of candidate slabs, 3 runs (at most 112 atoms): from 24 s (1 face) to 43 s (8 faces) on 16 vCPUs (AMD EPYC), summing to 93 s.", "Our DFT code, r²SCAN+rVV10 relaxation in a fixed cell, 5 runs (cell with vacuum): from 12 s (10 atoms, 81 k-points, 4 steps) to 54 s (28 atoms, 30 k-points, 4 steps) on 16 vCPUs (AMD EPYC), summing to 2.4 min.", "Our DFT code, r²SCAN+rVV10 single point, 5 runs: from 27 s (10 atoms, 169 k-points, cell with vacuum) to 69 s (4 atoms, 1,976 k-points) on 4 vCPUs (AMD EPYC), summing to 4.0 min.", "Our DFT code, r²SCAN+rVV10 single point, 4 runs (cell with vacuum): from 18 s (14 atoms, 117 k-points) to 46 s (28 atoms, 63 k-points) on 16 vCPUs (AMD EPYC), summing to 2.0 min.", "Together these used 1.9 vCPU-hours.", "These runs were for 5 cuts of its faces together."]}}